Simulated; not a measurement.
{"series": "Sc(MeCp)3* + H* → Sc(MeCp)2* + MeCpH* (MeCpH is 1-methylcyclopentadiene, C6H8) (MeCp is methylcyclopentadienyl, C6H7), on the clean faces of conductors", "what_changes": "the face", "about": "These values are gathered from the members' own records, and the series may have further members that aren't given here. A pair of members is compared in the methods that have both. The methods disagree on it if two put it in opposite orders, each by more than any stated margin, and it's otherwise too close to tell if one is within that margin. Signs are counted likewise. A percentage is null where the mean size is within the margin. Agreement between methods doesn't show that they're right.", "quantities": [{"quantity": "the reaction's energy, in eV", "methods_and_checks": ["Plane-wave PAW DFT. rev-vdW-DF2 made the structures and vibrations, from starts that learned potentials proposed, and r²SCAN+rVV10, optB88-vdW and RPBE are single points on those structures. optB88-vdW is close kin to rev-vdW-DF2, so their agreement shows little, and RPBE has no dispersion, so it binds large fragments too weakly. A star marks what is adsorbed. Each fragment is alone in its cell on a clean face, where a film that grows is crowded and rough. Energies are electronic, with no zero-point energy unless they say so. Against 9 binding energies of H, O and small molecules on Ru, Rh and Ir, derived from measurements, the mean absolute error was 0.33 eV (29% of the mean size) in rev-vdW-DF2, 0.49 (43%) in r²SCAN+rVV10, 0.33 (29%) in optB88-vdW and 0.29 (25%) in RPBE. In rev-vdW-DF2, all of them were too strong. RPBE's error is mostly that of NH₃ and two alkanes, which it binds too weakly or not at all. In rev-vdW-DF2, 7 differences between them of over 0.2 eV (0.61 on average) were 25% off, and 100% had the right sign. So rev-vdW-DF2 missed our pass mark (0.2 eV and 25%, with differences under 50% off and 85% right in sign). Trends between faces are barely tested. No measured case had a halogen, a precursor or a large ligand, or was on Mo or a compound. In all 26 whole reactions that were checked against tabulated enthalpies (of metal halides, carbonyls and RuO₄), all four methods put the way from the gaseous precursor to the film too far uphill, by a mean 1.6 to 1.9 eV a molecule (47% to 57% of the mean size). Their spread doesn't show this error, and how it's shared among the steps is unknown."], "members": [{"member": "Al₃Sc(111)", "note": "Sc(MeCp)3* is taken as it lands from the gas, with no full bond from its Sc to the slab. A form with one may be much lower, and may be the one in which it lands on another face.", "rev-vdW-DF2": 0.02, "r²SCAN+rVV10": 0.02, "optB88-vdW": 0.16, "RPBE": 0.63}, {"member": "ScSi(010)", "note": "Sc(MeCp)3* is taken as it lands from the gas, with no full bond from its Sc to the slab. A form with one may be much lower, and may be the one in which it lands on another face. ", "rev-vdW-DF2": -0.42, "r²SCAN+rVV10": -0.29, "optB88-vdW": -0.3, "RPBE": -0.03}], "agreement": {"margin": 0.05, "all methods but RPBE": {"on_each_member's_sign": {"agree": 1, "disagree": 0, "too_close_to_tell": 1}, "on_each_pair's_order": {"agree": 1, "disagree": 0}}, "all methods": {"on_each_member's_sign": {"agree": 0, "disagree": 0, "too_close_to_tell": 2}, "on_each_pair's_order": {"agree": 1, "disagree": 0}}, "r²SCAN+rVV10 against rev-vdW-DF2": {"on_each_member's_sign": {"agree": 1, "disagree": 0, "too_close_to_tell": 1}, "on_each_pair's_order": {"agree": 1, "disagree": 0}, "mean_difference": 0.065, "mean_absolute_difference_as_percent_of_the_mean_size": 29.5, "mean_absolute_difference_in_changes_between_members_as_percent_of_their_mean_size": 29.5}, "optB88-vdW against rev-vdW-DF2": {"on_each_member's_sign": {"agree": 1, "disagree": 0, "too_close_to_tell": 1}, "on_each_pair's_order": {"agree": 1, "disagree": 0}, "mean_difference": 0.13, "mean_absolute_difference_as_percent_of_the_mean_size": 59.1, "mean_absolute_difference_in_changes_between_members_as_percent_of_their_mean_size": 4.5}, "RPBE against rev-vdW-DF2": {"on_each_member's_sign": {"agree": 0, "disagree": 0, "too_close_to_tell": 2}, "on_each_pair's_order": {"agree": 1, "disagree": 0}, "mean_difference": 0.5, "mean_absolute_difference_as_percent_of_the_mean_size": 227.3, "mean_absolute_difference_in_changes_between_members_as_percent_of_their_mean_size": 50.0}}}, {"quantity": "the barrier, as the rise from the reactants to the highest of them, the top and the products, in eV", "methods_and_checks": ["Plane-wave PAW DFT. rev-vdW-DF2 made the structures and vibrations, from starts that learned potentials proposed, and r²SCAN+rVV10, optB88-vdW and RPBE are single points on those structures. optB88-vdW is close kin to rev-vdW-DF2, so their agreement shows little, and RPBE has no dispersion, so it binds large fragments too weakly. A star marks what is adsorbed. Each fragment is alone in its cell on a clean face, where a film that grows is crowded and rough. Energies are electronic, with no zero-point energy unless they say so. Against 15 barriers of small molecules on Ru, Rh, Ir and NiAl, derived from measurements (three are those of functionals that match molecular beams, one of them RPBE), the mean absolute error was 0.41 eV (46% of the mean size) in rev-vdW-DF2, 0.50 (55%) in r²SCAN+rVV10, 0.35 (39%) in optB88-vdW and 0.16 (18%) in RPBE. On average rev-vdW-DF2 put the 7 from the gas 0.56 eV (77%) too low, the 5 splittings on the surface 0.29 eV (31%) too low and the 3 recombinations 0.28 eV (22%) too high. In rev-vdW-DF2, 29 differences between them of over 0.2 eV (0.87 on average) were 58% off, and 86% had the right sign. So rev-vdW-DF2 missed our pass mark (0.2 eV and 25%, with differences under 50% off and 85% right in sign). RPBE met it. Trends between faces are barely tested. No measured case had a halogen, a precursor or a large ligand, or was on Mo or a silicide. In all 26 whole reactions that were checked against tabulated enthalpies (of metal halides, carbonyls and RuO₄), all four methods put the way from the gaseous precursor to the film too far uphill, by a mean 1.6 to 1.9 eV a molecule (47% to 57% of the mean size). Their spread doesn't show this error, and how it's shared among the steps is unknown."], "members": [{"member": "Al₃Sc(111)", "note": "Sc(MeCp)3* is taken as it lands from the gas, with no full bond from its Sc to the slab. A form with one may be much lower, and may be the one in which it lands on another face. ", "rev-vdW-DF2": 1.32, "r²SCAN+rVV10": 1.41, "optB88-vdW": 1.37, "RPBE": 1.44}, {"member": "ScSi(010)", "note": "Sc(MeCp)3* is taken as it lands from the gas, with no full bond from its Sc to the slab. A form with one may be much lower, and may be the one in which it lands on another face. ", "r²SCAN+rVV10": 1.24, "optB88-vdW": 1.18, "RPBE": 1.15}]}]}